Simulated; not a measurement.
{"formula": "Co4NiPt", "space_group": "Pmmm", "property": "electric field gradients and quadrupole couplings", "method": {"name": "r²SCAN", "program": "our DFT code", "known_error": "These runs use our DFT code's usual PAW data, as the ground state did."}, "notes": ["The gradients are for atoms at rest. Vzz is the tensor's principal value of largest size. A coupling is the size of eQVzz/h, for the isotope's tabulated quadrupole moment Q (Stone, IAEA, INDC(NDS)-0833, 2021). A site's number counts its element's sites in the structure's order.", "Spin–orbit coupling is left out, which can move the gradients at and beside Pt. In our tests it moved some heavy elements' by next to nothing, and Bi's in Bi₂Se₃ by over half.", "We haven't compared a gradient at Pt with measurement, so the known error doesn't cover it.", "The gradients are those of the magnetic state, whose order, uneven filling of the orbitals or slight distortion can give a site a gradient or an asymmetry that the structure's symmetry forbids. Where it makes a site's atoms differ, the largest is given. An NQR line leaves out the hyperfine field of that order, which would split it.", "The remaining notes are on the crystal's structure and ground state.", "r²SCAN puts the magnetic metals Cr, Fe and Co too low in energy beside many of their compounds, so one that has been made can seem unstable, most of all where that element is among its competing phases.", "r²SCAN can give a metal moments that are too large, or that the real one lacks, and can choose the wrong order."], "caution": "Some of these results are doubtful; see the notes after them.", "structure": {"cell": {"a": 2.576, "b": 3.504, "c": 7.73}, "sites": [["Co", "2q", 0, 0, 0.3124], ["Co", "2t", 0.5, 0.5, 0.1589], ["Ni", "1a", 0, 0, 0], ["Pt", "1h", 0.5, 0.5, 0.5]], "relaxed_in": "r²SCAN", "starting_structure": "a calculated one from the Alexandria database"}, "values": {"sites": {"Co1": {"Vzz_1e21_V_per_m2": 1.02, "asymmetry": 0.6, "isotope": "59Co", "quadrupole_coupling_size_MHz": 10.3, "highest_NQR_line_MHz": 2.13}, "Co2": {"Vzz_1e21_V_per_m2": 0.57, "asymmetry": 0.77, "isotope": "59Co", "quadrupole_coupling_size_MHz": 5.8, "highest_NQR_line_MHz": 1.16}, "Ni": {"Vzz_1e21_V_per_m2": 0.53, "asymmetry": 0.05, "isotope": "61Ni", "quadrupole_coupling_size_MHz": 2.09, "highest_NQR_line_MHz": 1.04}, "Pt": {"Vzz_1e21_V_per_m2": -14.1, "asymmetry": 0.71, "Vzz_axis": "along a (towards a neighbouring Pt)"}}}, "ground_state": {"method": "r²SCAN", "program": "our DFT code", "energy_above_hull_meV_per_atom": 84, "magnetic_order": "ferromagnetic"}, "notes_on_the_results": {"notes": ["By Löwdin's projections in our DFT code, Pt's d orbitals hold 9.05 electrons, and dxy + dx²−y² − (dxz + dyz)/2 − dz² is +0.07, with z along the axis of Vzz. These counts move charge from anions to cations, so they compare only between sites with like neighbours, and to about 0.03 electron. A positive imbalance makes Vzz more positive, but uneven p orbitals, which aren't counted, often outweigh it.", "The gradient at Pt is what is left of large parts that cancel.", "The gradient at Ni is less sure than the known error says. In our repeats of gradients over 0.3 × 10²¹ V/m² that passed our other checks, our DFT code's and VASP's sizes differed by over a quarter at 17 of 48 sites of Ni, against 4% of the sites of most other elements.", "At Co1, Co2 and Ni, a coarser mesh of k-points may change the gradient by up to a quarter, or by 0.04 × 10²¹ V/m² where it is small."]}, "run_times": {"this_property": ["Our DFT code, r²SCAN single point with electric field gradients (6 atoms, 5,474 k-points, spin-polarised): 70 s on 16 vCPUs (Intel Xeon).", "Our DFT code, r²SCAN single point with electric field gradients on a coarser k-mesh as a check (6 atoms, 2,652 k-points, spin-polarised): 2.4 min on 4 vCPUs (Intel Xeon).", "Our DFT code, r²SCAN single point (6 atoms, 1,232 k-points, spin-polarised): 85 s on 4 vCPUs (AMD EPYC).", "Together these used 34 vCPU-minutes."]}}